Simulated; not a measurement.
{"formula": "CaScO(AsO4)", "space_group": "C2/c", "property": "refractive index and optical absorption", "method": {"name": "r²SCAN by independent particles, moved to HSE06's gap, without excitons, local fields, phonons or spin–orbit coupling", "program": "dft", "known_error": "In our tests on 54 crystals with direct gaps over 1.2 eV, it missed the refractive index measured below the gap by 3% on average, while Abbe numbers were about a quarter too high, and absorption near the edge was often only half the measured."}, "notes": ["Local fields, which are strong in a molecule or a molecular ion, would lower the index most along its bonds, and can halve the birefringence.", "The remaining notes are on the crystal's structure and ground state.", "The gap in r²SCAN is typically 20 to 30% too narrow, by our tests."], "values": {"refractive_index_at_long_wavelengths": 1.81, "electronic_permittivity": 3.28, "refractive_index_at_589_nm": 1.84, "refractive_index_at_589_nm_by_polarisation": {"nearly perpendicular to the bc plane": 1.77, "along b": 1.84, "at 4° from c": 1.9}, "birefringence_at_long_wavelengths": 0.122, "birefringence_at_589_nm": 0.132, "abbe_number": 44, "onset_of_direct_absorption_at_1_per_μm_eV": 5.07, "onset_above_band_gap_eV": 0.22, "onset_of_direct_absorption_at_10_per_μm_eV": 6.32, "direct_absorption_at_589_nm_per_μm": 0, "efficiency_of_an_ideal_solar_cell_0.5_μm_thick_by_direct_absorption_percent": 0.0}, "structure": {"cell": {"a": 6.837, "b": 9.097, "c": 7.242, "beta": 112.54}, "sites": [["Ca", "4e", 0, 0.3233, 0.25], ["Sc", "4a", 0, 0, 0], ["As", "4e", 0, 0.6745, 0.25], ["O", "4e", 0, 0.0846, 0.25], ["O", "8f", 0.1122, 0.2187, 0.6254], ["O", "8f", 0.1711, 0.4393, 0.9204]], "relaxed_in": "r²SCAN", "starting_structure": "a calculated one from the Alexandria database"}, "ground_state": {"method": "r²SCAN", "program": "dft", "energy_above_hull_meV_per_atom": 24, "magnetic_order": "none"}, "notes_on_the_results": {"notes": ["Every transition is moved up by 1.17 eV, which makes the least direct gap 4.85 eV, as in HSE06. That is also its band gap.", "The transition across r²SCAN's least direct gap, at Γ, is weak: its Kane energy 2|p|²/m is 0.44 eV, as a mean over polarisations. The first transition at that point whose mean Kane energy is 1 eV or more lies 1.43 eV higher.", "Some polarisation reaches 1 per μm at 4.94 eV, and at 5.73 eV all of them do, a spread of 0.79 eV. The first polarisation lies nearly perpendicular to the ab plane and the last at 26° from a, 68° apart.", "Up to 12 eV, the mean ε₂, smoothed, has peaks of 3.2 at 7.2 eV and 4.4 at 9.9 eV.", "The onsets share the error of HSE06's gap. In our tests on crystals other than halides to which it gave 4 to 6 eV, HSE06 missed 14 measured band gaps by 0.4 eV on average, nearly always too narrow, and 28 edges of absorption by as much, either way."]}, "run_times": {"this_property": ["HSE06 single point with band energies (16 atoms, 24 k-points, bands at 3 k-points): 20 s on 16 vCPUs (AMD EPYC).", "r²SCAN single point with independent-particle optics, 2 runs (16 atoms, 84 k-points): 22 s (1 k-point for the optics, 48 empty bands) and 5.5 min (67 empty bands) on 4 vCPUs (AMD EPYC).", "Together these used 29 vCPU-minutes."]}}